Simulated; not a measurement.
{"formula": "Ba2AgZn", "space_group": "R3m", "property": "Bader charges", "method": {"name": "r²SCAN+rVV10, with Bader's analysis of the density", "program": "our DFT code", "known_error": "In our tests on over 100 crystals, our DFT code's and VASP's mean charges of an element differed by 0.01 e in the median, and by about 0.3 e at most, in perchlorates, where our DFT code's match a calculation with all the electrons."}, "notes": ["A Bader charge is not an oxidation state: in a salt it's usually smaller, and in an alloy it also counts how the atoms share the space.", "Our own script averages the atoms' charges, and gives any maximum of the density on a bond between two like atoms of a non-metal or metalloid to those atoms.", "Electrons between the atoms, as in an electride, count as an atom's unless the density has a maximum there."], "values": {"mean_charges_e": {"Ba": 0.79, "Ag": -1.0, "Zn": -0.59}, "mean_basin_volumes_Å3": {"Ba": 48.6, "Ag": 32.7, "Zn": 28.8}}, "structure": {"cell": {"a": 4.679, "c": 25.094}, "sites": [["Ba", "3a", 0, 0, 0], ["Ba", "3a", 0, 0, 0.1708], ["Ag", "3a", 0, 0, 0.4187], ["Zn", "3a", 0, 0, 0.752]], "relaxed_in": "r²SCAN+rVV10", "starting_structure": "a calculated one from the Alexandria database"}, "ground_state": {"method": "r²SCAN+rVV10", "program": "our DFT code", "energy_above_hull_meV_per_atom": 18, "magnetic_order": "none"}, "run_times": {"this_property": ["Our DFT code, r²SCAN+rVV10 single point with Bader charges (4 atoms, 1,372 k-points): 39 s on 4 vCPUs (AMD EPYC)."]}}